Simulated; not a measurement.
{"formula": "C16H26Cl4N2O8Pt", "space_group": "P-1", "property": "band gap", "method": {"name": "HSE06, without phonons or spin–orbit coupling, but for the values that name the coupling", "program": "dft", "known_error": ""}, "notes": ["If this gap lies between the filled and the empty d levels of Pt, excitations within that shell can absorb light far below it.", "The change that spin–orbit coupling makes to the gap is from HSE06 made self-consistent with it.", "Coordinates of k are in the reciprocal axes of the conventional cell."], "structure": {"cell": {"a": 6.373, "b": 6.986, "c": 12.927, "alpha": 89.33, "beta": 88.08, "gamma": 70.91}, "sites": [["N", "2i", 0.4338, 0.3486, 0.1133], ["H", "2i", 0.0259, 1.0015, 0.6962], ["H", "2i", 0.0932, 0.3854, 0.4307], ["H", "2i", 0.1267, 0.3693, 0.1854], ["H", "2i", 0.1131, 0.4512, 0.0548], ["H", "2i", 0.1104, 0.8752, 0.5963], ["H", "2i", 0.162, 0.6079, 0.1531], ["H", "2i", 0.2768, 0.6221, 0.9533], ["H", "2i", 0.2772, 0.7729, 0.8004], ["H", "2i", 0.3188, 0.1816, 0.6638], ["H", "2i", 0.3831, 0.8999, 0.4764], ["H", "2i", 0.4571, 0.2143, 0.0739], ["H", "2i", 0.4694, 0.3928, 0.9014], ["H", "2i", 0.4898, 0.1617, 0.2444], ["Pt", "1a", 0, 0, 0], ["C", "2i", 0.1898, 0.4534, 0.1281], ["C", "2i", 0.2785, 0.6413, 0.442], ["C", "2i", 0.3235, 0.4764, 0.3685], ["C", "2i", 0.4098, 0.7707, 0.4261], ["C", "2i", 0.4298, 0.2688, 0.6496], ["C", "2i", 0.4516, 0.5277, 0.9469], ["C", "2i", 0.4553, 0.7149, 0.7839], ["C", "2i", 0.4853, 0.4507, 0.2931], ["O", "2i", 0.136, 0.6605, 0.5136], ["O", "2i", 0.1316, 0.9823, 0.6385], ["O", "2i", 0.208, 0.3482, 0.3745], ["O", "2i", 0.3899, 0.425, 0.7147], ["Cl", "2i", 0.1846, 0.9695, 0.1537], ["Cl", "2i", 0.2553, 0.1275, 0.9207]], "relaxed_in": "r²SCAN+rVV10", "starting_structure": "a measured one from the Crystallography Open Database"}, "values": {"band_gap_eV": 3.71, "gap_type": "direct", "valence_top_at": "zone-boundary point k = (0.5, 0, 0.5)", "conduction_bottom_at": "zone-boundary point k = (0.5, 0, 0.5)", "least_direct_gap_eV": 3.71, "band_gap_with_spin_orbit_eV": 3.5, "least_direct_gap_with_spin_orbit_eV": 3.5}, "ground_state": {"method": "r²SCAN+rVV10", "program": "dft", "energy_above_hull_meV_per_atom": 223, "band_gap_eV": 2.58, "band_gap_with_spin_orbit_eV": 2.38, "magnetic_order": "none"}, "notes_on_the_results": {"notes": ["The valence bands are as high at the zone-boundary point k = (0.5, 0, 0), to within 0.01 eV."]}, "run_times": {"this_property": ["HSE06 single point with band energies (57 atoms, 18 k-points, bands at 6 k-points): 28 s on 32 vCPUs (Intel Xeon).", "HSE06 single point with band energies (57 atoms, 12 k-points, bands at 3 k-points): 33 s on 16 vCPUs (Intel Xeon).", "HSE06+SOC single point with band energies (57 atoms, 12 k-points, bands at 3 k-points): 1.8 min on 32 vCPUs (Intel Xeon).", "Together these used 81 vCPU-minutes."]}}